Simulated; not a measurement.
{"formula": "Mg5Pd2Zn", "space_group": "Pbam", "property": "Bader charges", "method": {"name": "r²SCAN, with Bader's analysis of the density", "program": "our DFT code", "known_error": "In our tests on over 100 crystals, our DFT code's and VASP's mean charges of an element differed by 0.01 e in the median, and by about 0.3 e at most, in perchlorates, where our DFT code's match a calculation with all the electrons."}, "notes": ["Sites are numbered by element in the order of the structure's list, and are given only where an element's atoms differ by 0.05 e or more.", "A Bader charge is not an oxidation state: in a salt it's usually smaller, and in an alloy it also counts how the atoms share the space.", "Our own script averages the atoms' charges, and gives any maximum of the density on a bond between two like atoms of a non-metal or metalloid to those atoms.", "Electrons between the atoms, as in an electride, count as an atom's unless the density has a maximum there."], "values": {"mean_charges_e": {"Mg": 1.5, "Pd": -2.74, "Zn": -2.0}, "charges_of_unlike_sites_e": {"Mg1": 1.52, "Mg2": 1.46, "Mg3": 1.52}, "mean_basin_volumes_Å3": {"Mg": 6.6, "Pd": 37.3, "Zn": 31.1}}, "structure": {"cell": {"a": 5.686, "b": 11.095, "c": 4.394}, "sites": [["Mg", "2a", 0, 0, 0], ["Mg", "4g", 0.1032, 0.2639, 0], ["Mg", "4h", 0.1829, 0.6131, 0.5], ["Pd", "4h", 0.1702, 0.8674, 0.5], ["Zn", "2c", 0, 0.5, 0]], "relaxed_in": "r²SCAN", "starting_structure": "a calculated one from the Alexandria database"}, "ground_state": {"method": "r²SCAN", "program": "our DFT code", "energy_above_hull_meV_per_atom": 54, "magnetic_order": "none"}, "run_times": {"this_property": ["Our DFT code, r²SCAN single point with Bader charges (16 atoms, 336 k-points): 36 s on 16 vCPUs (Intel Xeon)."]}}